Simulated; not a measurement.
{"formula": "Hf2RuAl3", "space_group": "R-3m", "property": "Bader charges", "method": {"name": "r²SCAN, with Bader's analysis of the density", "program": "our DFT code", "known_error": "In our tests on over 100 crystals, our DFT code's and VASP's mean charges of an element differed by 0.01 e in the median, and by about 0.3 e at most, in perchlorates, where our DFT code's match a calculation with all the electrons."}, "notes": ["A Bader charge is not an oxidation state: in a salt it's usually smaller, and in an alloy it also counts how the atoms share the space.", "Our own script averages the atoms' charges, and gives any maximum of the density on a bond between two like atoms of a non-metal or metalloid to those atoms.", "Electrons between the atoms, as in an electride, count as an atom's unless the density has a maximum there.", "The values leave out spin–orbit coupling."], "values": {"mean_charges_e": {"Hf": 1.2, "Ru": -3.95, "Al": 0.51}, "mean_basin_volumes_Å3": {"Hf": 15.9, "Ru": 30.9, "Al": 12.4}}, "structure": {"cell": {"a": 5.222, "c": 12.698}, "sites": [["Hf", "6c", 0, 0, 0.3715], ["Ru", "3a", 0, 0, 0], ["Al", "9d", 0.5, 0, 0.5]], "relaxed_in": "r²SCAN", "starting_structure": "a calculated one from the Alexandria database"}, "ground_state": {"method": "r²SCAN", "program": "our DFT code", "energy_above_hull_meV_per_atom": 19, "magnetic_order": "none"}, "notes_on_the_results": {"notes": ["The remaining notes are on the crystal's structure and ground state.", "The crystal lies 19 meV per atom above another structure of this formula, one from Alexandria in space group P6_3/mmc."]}, "run_times": {"this_property": ["Our DFT code, r²SCAN single point with Bader charges (6 atoms, 1,024 k-points): 51 s on 4 vCPUs (Intel Xeon)."]}}